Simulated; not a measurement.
{"formula": "Ti8CoSb2", "space_group": "C2/m", "property": "relaxed structure and formation energy", "method": {"name": "r²SCAN", "program": "dft", "known_error": "On magnetic metals in our tests, it missed measured formation enthalpies by 0.08 eV per atom and volumes by 2% on average. Its competing phases and elements may have used any of our builds. Put on one zero, their energies agreed within 0.13 meV per atom in nine of ten, but about one magnetic run in fifty ended in another state."}, "notes": ["A learned potential took the relaxation's first steps, and DFT finished it. No distortion of lower symmetry was looked for, except any that an order of spins or orbitals brings, so the crystal may be unstable against one.", "The values with spin–orbit coupling rest on a further run, with no atom moved and the spins started along c. All the others leave it out.", "The hull is built from a list of measured and predicted phases of these elements, in the same method. Most of those were relaxed by a learned potential and then loosely by DFT, which in a few left the potential's cell as it was.", "In our tests the cohesive energies of 22 transition metals missed by 0.4 eV per atom on average, and a compound carries its elements' errors in proportion.", "The states at the Fermi level are averaged over about 0.1 eV.", "A label such as Ti1 counts that element's sites, in the structure's order.", "The formation energy is relative to ω-Ti (lower in r²SCAN than its usual form), ferromagnetic fcc Co (lower in r²SCAN than its usual form) and rhombohedral Sb.", "Our list of phases has no other structure of this formula, so none was compared.", "r²SCAN puts the magnetic metals Cr, Fe and Co too low in energy beside many of their compounds, so one that has been made can seem unstable, most of all where that element is among its competing phases. In our tests, the formation energies of CoSb, Co₂P, Zr₂Co, HfCo₂, FeGe, FeSi and Cr₃Si lay about 0.1 to 0.2 eV per atom above measured ones, but those of Pt's alloys with Cr or Fe (CrPt₃, FePt, FePt₃ and Fe₃Pt) lay about as far below.", "r²SCAN can give a metal moments that are too large, or that the real one lacks, and can choose the wrong order."], "structure": {"cell": {"a": 15.078, "b": 4.661, "c": 5.319, "beta": 91.75}, "sites": [["Ti", "4i", 0.0817, 0, 0.5747], ["Ti", "4i", 0.1572, 0, 0.1123], ["Ti", "4i", 0.2672, 0, 0.6548], ["Ti", "4i", 0.4568, 0, 0.7318], ["Co", "2a", 0, 0, 0], ["Sb", "4i", 0.3478, 0, 0.1881]], "relaxed_in": "r²SCAN", "before_relaxation": {"source": "a calculated one from the Alexandria database", "space_group": "C2/m", "cell": {"a": 15.075, "b": 4.685, "c": 5.303, "beta": 94.22}, "sites": [["Ti", "4i", 0.083, 0, 0.5652], ["Ti", "4i", 0.1493, 0, 0.1057], ["Ti", "4i", 0.2667, 0, 0.6635], ["Ti", "4i", 0.4587, 0, 0.7345], ["Co", "2a", 0, 0, 0], ["Sb", "4i", 0.3434, 0, 0.1982]]}}, "values": {"formation_energy_eV_per_atom": -0.301, "energy_above_hull_meV_per_atom": 95, "cohesive_energy_eV_per_atom": 4.6, "band_gap_eV": 0.0, "states_at_fermi_level_per_eV_per_atom": 0.64, "unenhanced_sommerfeld_coefficient_mJ_per_K2_per_mol_of_atoms": 1.5, "density_g_per_cm3": 6.09, "volume_Å3_per_atom": 16.98, "magnetic_order": "antiferromagnetic", "kind_of_order_is_decided_in_this_method": true, "net_moment_μB_per_formula_unit": 0.0, "formation_energy_with_spin_orbit_eV_per_atom": -0.3, "band_gap_with_spin_orbit_eV": 0.0, "states_at_fermi_level_with_spin_orbit_per_eV_per_atom": 0.64, "dimensions_of_bonding": 3, "is_polar": false, "nearest_neighbours_Å": {"Ti–Co": 2.43, "Ti–Ti": 2.56, "Ti–Sb": 2.8}, "neighbours": {"Ti1": "8 Ti at 2.56 to 3.13 Å, 1 Co at 2.61 Å and 2 Sb at 2.84 Å", "Ti2": "1 Co at 2.43 Å, 8 Ti at 2.74 to 3.28 Å and 3 Sb (2 at 2.83 and 1 at 2.89 Å) [distorted anticuboctahedron]", "Ti3": "4 Sb (1 at 2.80, 2 at 3.04 and 1 at 3.05 Å) and 8 Ti at 2.82 to 3.28 Å", "Ti4": "2 Co at 2.80 Å, 9 Ti at 2.82 to 3.13 Å and 3 Sb (1 at 2.96, 1 at 2.97 and 1 at 3.28 Å)", "Co": "8 Ti (2 at 2.43, 2 at 2.61 and 4 at 2.80 Å) [cube]", "Sb": "12 Ti at 2.80 to 3.28 Å"}, "shortest_distances_of_other_pairs_Å": {"Co–Sb": 3.44}, "lowest_mixture_of_other_formulas": [{"formula": "Ti3Sb", "space_group": "Pm-3n", "share_of_atoms": 0.727, "formation_energy_eV_per_atom": -0.444, "structure_is_from": "the Materials Project"}, {"formula": "TiCo", "space_group": "Pm-3m", "share_of_atoms": 0.182, "formation_energy_eV_per_atom": -0.408, "structure_is_from": "the Materials Project"}, {"formula": "Ti", "share_of_atoms": 0.091}], "energy_above_that_mixture_meV_per_atom": 95}, "run_times": {"relaxation_and_ground_state": ["The learned potential PET-OMat, first guess at the structure, which DFT may not use (11 atoms): 8 s on 4 vCPUs (AMD EPYC).", "r²SCAN single point, 2 runs (11 atoms): 12 s (240 k-points, light settings) and 16 s (60 k-points, spin-polarised) on 4 vCPUs (AMD EPYC).", "r²SCAN single point, 21 runs (spin-polarised): from 10 s (11 atoms, 240 k-points, light settings) to 1.7 min (11 atoms, 576 k-points) on 16 vCPUs, summing to 13 min.", "r²SCAN relaxation, 4 runs (spin-polarised): from 32 s (11 atoms, 192 k-points, 7 steps) to 1.7 min (22 atoms, 96 k-points, 9 steps) on 16 vCPUs, summing to 4.7 min.", "r²SCAN single point with band energies (22 atoms, 288 k-points, bands at 232 k-points, spin-polarised): 1.8 min on 16 vCPUs (Intel Xeon).", "r²SCAN single point with density of states (22 atoms, 60 k-points, 480-point k-mesh for the density of states, spin-polarised): 90 s on 16 vCPUs (Intel Xeon).", "r²SCAN+SOC single point with density of states (22 atoms, 60 k-points, 480-point k-mesh for the density of states): 2.6 min on 16 vCPUs (AMD EPYC).", "Together these used 6.4 vCPU-hours."]}}